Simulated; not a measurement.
{"formula": "NbN", "space_group": "Fm-3m", "property": "pair of antisites", "of": {"defect": "N and Nb on each other's sites", "charge": 0}, "method": {"name": "r²SCAN supercell, relaxed in a fixed cell", "program": "dft", "known_error": "It wasn't checked against measurement; in seven tests a larger cell changed it by up to 0.34 eV, and may change it by more where the two atoms aren't neighbours or leave their sites."}, "notes": ["DFT relaxed at least one pair, and any others may have been relaxed only by a learned potential (PET-OMat).", "The remaining notes are on the crystal's structure and ground state.", "A real form can lie above another if it is made at high pressure or temperature. DFT can also misrank two forms, as r²SCAN puts rutile above anatase, and hcp Co above bcc."], "caution": "Some of these results are doubtful; see the notes after them.", "structure": {"cell": {"a": 4.411}, "sites": [["Nb", "4a", 0, 0, 0], ["N", "4b", 0.5, 0.5, 0.5]], "relaxed_in": "r²SCAN", "starting_structure": "a measured one from the Crystallography Open Database"}, "values": {"energy_to_exchange_two_nearby_atoms_eV": null}, "ground_state": {"method": "r²SCAN", "program": "dft", "energy_above_hull_meV_per_atom": 231, "magnetic_order": "none"}, "notes_on_the_results": {"notes": ["Its energy isn't settled. No pair that was calculated stays exchanged: on relaxing, an atom goes back to its own site.", "The remaining notes are on the crystal's structure and ground state.", "The crystal lies 231 meV per atom above another structure of this formula, one built by analogy with a form of TaN, in space group P-62m.", "Another structure of this formula, one from the Materials Project in space group P-6m2, lies 225 meV per atom below the crystal."]}, "run_times": {"this_property": ["The learned potential PET-OMat, relaxations of a supercell with an antisite pair, 2 runs (54 atoms, 1 defect position): 26 s each on 16 vCPUs (AMD EPYC).", "r²SCAN relaxation in a fixed cell, 2 runs (54 atoms, 3×3×3 k-mesh): 6.3 min (36 steps) and 6.8 min (20 steps) on 16 vCPUs.", "r²SCAN single point, 4 runs (54 atoms, 3×3×3 k-mesh, spin-polarised): 37 to 53 s each on 16 vCPUs (AMD EPYC), summing to 3.1 min.", "r²SCAN single point, 2 runs (2 atoms): 1 s (9×9×9 k-mesh) and 2 s (18×18×18 k-mesh) on 4 vCPUs (AMD EPYC).", "Together these used 4.6 vCPU-hours.", "Its runs, timed or not, include those on the perfect crystal."]}}